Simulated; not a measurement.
{"formula": "Cd4ZnTe5", "space_group": "R3m", "property": "point defect", "of": {"defect": "Cd on Zn's site"}, "method": {"name": "DD-RSH-CAM supercell at one k-point, with the atoms held where r²SCAN+rVV10 left them after a search in PBEsol, and corrected for its size", "program": "VASP 6.6.1, with our DFT code for the band gap and the permittivities, and pydefect 0.10.1 for the correction", "known_error": "This sort of defect wasn't checked systematically, but donors' levels deeper than 0.1 eV were 0.4 eV from measured ones on average, and anion vacancies' 0.2 eV."}, "notes": ["Charges from +2 to −2 were calculated, in a supercell of 70 atoms whose images lie 12.0 Å apart. There, at one mean-value k-point, away from Γ, VASP relaxed 15 defect structures with PBEsol, and then, with r²SCAN+rVV10, the best at each charge that the defect held. A relaxation stops, often at its first step in the second functional, once it is predicted to gain under 4 meV more in the first or 8 meV in the second, and that gain is counted. One that runs out of steps may have up to 50 meV left. The size correction (after Kumagai and Oba) uses a static permittivity of 10.5 to 10.7 by axis.", "An electron that might trap itself beside it wasn't sought. Only the nearest neighbours are listed, so longer bonds may be left out.", "The remaining notes are on the crystal's structure and ground state.", "Without spin–orbit coupling, a narrow gap in r²SCAN+rVV10 of a compound of Sb, Te, Hg or Tl can be too wide as well as too narrow.", "With spin–orbit coupling a gap in r²SCAN+rVV10 is usually too narrow, so it needn't be nearer the real one than the gap without."], "structure": {"cell": {"a": 4.543, "c": 55.94}, "sites": [["Cd", "3a", 0, 0, 0], ["Cd", "3a", 0, 0, 0.1969], ["Cd", "3a", 0, 0, 0.4015], ["Cd", "3a", 0, 0, 0.5985], ["Zn", "3a", 0, 0, 0.7997], ["Te", "3a", 0, 0, 0.1465], ["Te", "3a", 0, 0, 0.3512], ["Te", "3a", 0, 0, 0.5482], ["Te", "3a", 0, 0, 0.7526], ["Te", "3a", 0, 0, 0.9497]], "relaxed_in": "r²SCAN+rVV10", "starting_structure": "a calculated one from the Alexandria database"}, "values": {"host_band_gap_eV": 1.98, "stable_charges": [0], "transition_levels": []}, "ground_state": {"method": "r²SCAN+rVV10", "program": "our DFT code", "energy_above_hull_meV_per_atom": 14, "magnetic_order": "none"}, "notes_on_the_results": {"notes": ["VASP then ran DD-RSH-CAM on one of the defect's structures and on the perfect cell, with the atoms held. Those are the states that were stable in r²SCAN or might become so, and the hybrid hasn't tested any other charge. The valence-band top is the perfect cell's highest level, moved by r²SCAN's step from its k-point to the true top, and the gap of 2.0 eV is DD-RSH-CAM's by our DFT code. These values leave out spin–orbit coupling, which narrows the ground state's gap by 0.26 eV. DD-RSH-CAM's share of exact exchange falls from 100% at short range to 13% at long range, which is the inverse of the crystal's electronic permittivity, and is half way between at 0.4 Å.", "The defect is neutral at every Fermi level, with no level found in the gap. No positive state was found to be stable in the gap. No negative state was found to be stable in the gap.", "Counting from the valence-band top, the study from r²SCAN+rVV10's energies, in HSE06's gap of 1.6 eV, has no level in the gap.", "At a charge of 0, it has 4 Te at 2.80 to 2.87 Å, where Zn had 4 Te at 2.64 to 2.73 Å."]}, "run_times": {"this_property": ["Our DFT code, r²SCAN DFPT permittivity and Born charges with their ground state (10 atoms, 100 k-points, 200-point k-mesh for the density and further k-points of its own for the field's response): 7.3 min on 4 vCPUs (Intel Xeon 6975P-C).", "Our DFT code, RPA@r²SCAN dielectric matrix at one q-point with its ground state (10 atoms, 4 k-points, 1,390 empty bands, 150 eV screening cutoff): 40 s on 16 vCPUs (AMD EPYC).", "Our DFT code, DD-RSH-CAM single point (10 atoms, 49 k-points): 84 s on 16 vCPUs (AMD EPYC).", "Our DFT code, r²SCAN single point, 2 runs (10 atoms): 5 s (25 k-points) and 25 s (128 k-points) on 4 vCPUs.", "Our DFT code, r²SCAN single point with band energies (10 atoms, 25 k-points, bands at 35 k-points): 5 s on 16 vCPUs (AMD EPYC).", "Our DFT code, r²SCAN single point with band energies, 2 runs (10 atoms): 9 s (64 k-points, bands at 4 k-points) and 12 s (25 k-points, bands at 7 k-points) on 4 vCPUs (Intel Xeon 6975P-C).", "Our DFT code, HSE06 single point with band energies (10 atoms, 49 k-points, bands at 1 k-point): 85 s on 16 vCPUs (AMD EPYC).", "Our DFT code, r²SCAN DFPT Γ-point phonons, permittivity and Born charges with their ground state (10 atoms, 100 k-points, 200-point k-mesh for the density and further k-points of its own for the field's response): 9 s on one H100 GPU.", "pydefect, finite-size charge corrections, 12 runs: 3 s each on 4 vCPUs (AMD EPYC), summing to 36 s.", "Its runs, timed or not, include those on the perfect crystal, and the semilocal search for the defect's structures."]}}